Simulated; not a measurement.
{"formula": "PbPdF4", "space_group": "I4/mcm", "property": "band gap under pressure", "method": {"name": "r²SCAN, from cells of slightly less and more volume with the shape and atoms relaxed, at 0 K", "program": "dft", "known_error": "In our tests of r²SCAN on nine mostly stiff crystals without moments, the gap's dE/d ln V was on average 1.0 eV from the measured one and its dE/dP 7 meV per GPa, though a soft crystal's error per GPa can be many times that."}, "notes": ["The slopes leave out spin–orbit coupling, which can change them.", "The remaining notes are on the crystal's structure and ground state.", "Without spin–orbit coupling, the gap in r²SCAN of a compound of Pb, Bi or Po can be far wider than the real one, as it is in PbTe and Bi₂Te₃.", "With spin–orbit coupling a gap in r²SCAN is usually too narrow, so it needn't be nearer the real one than the gap without."], "caution": "Some of these results are doubtful; see the notes after them.", "structure": {"cell": {"a": 5.897, "c": 10.783}, "sites": [["Pb", "4a", 0, 0, 0.25], ["Pd", "4d", 0, 0.5, 0], ["F", "16l", 0.1686, 0.6686, 0.1301]], "relaxed_in": "r²SCAN", "starting_structure": "a calculated one from the Materials Project"}, "values": {"gap_slope_with_pressure_meV_per_GPa": -22.5, "gap_slope_with_log_volume_eV": 1.69, "least_direct_gap_slope_with_log_volume_eV": -0.58, "hydrostatic_bulk_modulus_GPa": 75.0}, "ground_state": {"method": "r²SCAN", "program": "dft", "energy_above_hull_meV_per_atom": 0, "band_gap_eV": 1.42, "band_gap_with_spin_orbit_eV": 1.26, "magnetic_order": "none"}, "notes_on_the_results": {"notes": ["With 2% less and more volume (steps of 0.02 in ln V), and the shape and atoms relaxed, the pressure changes by +1.58 and −1.42 GPa, which is a bulk modulus of 75.0 GPa. Each 1% of volume changes a by 0.40% and c by 0.21%.", "The r²SCAN gap changes by −36 meV when squeezed and by +32 meV when stretched, so dE/d ln V is 1.69 eV and dE/dP is −22.5 meV per GPa.", "The least direct gap changes by +11 meV when squeezed and by −12 meV when stretched, so its dE/d ln V is −0.58 eV and its dE/dP is 7.8 meV per GPa.", "A slope of under 1 eV in the volume is within the method's error, so even its sign is unsure."]}, "run_times": {"this_property": ["r²SCAN relaxation in a fixed cell, 5 runs (12 atoms, 200 k-points): from 6 s (2 steps) to 11 s (4 steps) on 16 vCPUs (AMD EPYC), summing to 40 s.", "r²SCAN single point with band energies, 3 runs (12 atoms, 75 k-points, bands at 37 k-points): 13 s each on 4 vCPUs (AMD EPYC), summing to 39 s.", "Together these used 13 vCPU-minutes."]}}